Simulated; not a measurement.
{"formula": "Bi5O7(NO3)", "space_group": "P2_1/c", "property": "point defect", "of": {"defect": "interstitial Cu"}, "method": {"name": "r²SCAN supercell at one k-point, searched from several starting structures in PBEsol, corrected for its size, and set against HSE06's band edges", "program": "VASP 6.6.1, with our DFT code for the band edges and the permittivity, and pydefect 0.10.1 for the correction"}, "notes": ["Charges from +3 to −3 were calculated, in a supercell of 128 atoms whose images lie 8.7 Å apart. There, at one mean-value k-point, away from Γ, VASP relaxed 16 defect structures with PBEsol, and then, with r²SCAN, the best at each charge that the defect held. A relaxation stops, often at its first step in the second functional, once it is predicted to gain under 4 meV more in the first or 8 meV in the second, and that gain is counted. One that runs out of steps may have up to 50 meV left. The size correction (after Kumagai and Oba) uses a static permittivity of 18 to 24 by axis.", "The band edges are HSE06's, by our DFT code, 3.9 eV apart. Aligned by the mean electrostatic potential, HSE06's valence-band top lies 0.49 eV below r²SCAN's, and its conduction-band bottom 0.41 eV above r²SCAN's, whose gap is 3.01 eV with the supercell's settings. These values leave out spin–orbit coupling, which narrows the ground state's gap by 0.06 eV. Unless it is said below, a deep level stays put while those edges move, so its depth changes by that edge's shift.", "Each charge's spin was chosen at a k-point that splits degenerate levels, and in PBEsol unless another came close there, so a higher one may be the true one. Only its likeliest places were calculated, so a lower one may have been missed. Only the nearest neighbours are listed, so longer bonds may be left out."], "caution": "Some of these results are doubtful; see the notes after them.", "structure": {"cell": {"a": 8.644, "b": 23.362, "c": 5.559, "beta": 108.34}, "sites": [["Bi", "4e", 0.0013, 0.2014, 0.1984], ["Bi", "4e", 0.3018, 0.5613, 0.4132], ["Bi", "4e", 0.3476, 0.6879, 0.905], ["Bi", "4e", 0.3478, 0.189, 0.8778], ["Bi", "4e", 0.3622, 0.0615, 0.4013], ["N", "4e", 0.0035, 0.0741, 0.6867], ["O", "4e", 0.0692, 0.6105, 0.9789], ["O", "4e", 0.0685, 0.5302, 0.7821], ["O", "4e", 0.145, 0.7453, 0.6602], ["O", "4e", 0.1496, 0.083, 0.8171], ["O", "4e", 0.1596, 0.234, 0.6006], ["O", "4e", 0.2525, 0.641, 0.529], ["O", "4e", 0.3986, 0.1455, 0.5705], ["O", "4e", 0.4579, 0.5291, 0.7729], ["O", "4e", 0.4805, 0.7427, 0.7164], ["O", "4e", 0.4877, 0.5968, 0.2937]], "relaxed_in": "r²SCAN", "starting_structure": "a measured one from the Crystallography Open Database"}, "values": {"stable_charges": null, "transition_levels": null, "formation_energy_with_fermi_level_at_valence_band_top_eV": null, "formation_energy_with_fermi_level_in_mid_gap_eV": null}, "ground_state": {"method": "r²SCAN", "program": "our DFT code", "energy_above_hull_meV_per_atom": 0, "magnetic_order": "none"}, "notes_on_the_results": {"notes": ["The defect's levels aren't settled, since at a charge of −3 a run didn't finish or didn't settle.", "The study goes on without counting those runs of the defect, so none of the numbers below is settled. As the Fermi level rises through the gap, the defect's charge goes from +3 to +2, then +1, then −2, then −3. (+3/+2) lies 0.44 eV above the valence-band top and 3.47 eV below the conduction-band bottom. (+2/+1) lies 1.54 eV above the valence-band top and 2.37 eV below the conduction-band bottom. (+1/−2) lies 2.64 eV above the valence-band top and 1.28 eV below the conduction-band bottom. It takes more than one electron at once (negative U), and there the charge 0 lies 0.45 eV higher and −1 lies 0.07 eV higher. (−2/−3) lies 2.67 eV above the valence-band top and 1.24 eV below the conduction-band bottom.", "At a charge of +1, it has 3 O at 1.89 to 2.21 Å. At a charge of +2, with one unpaired electron and 58% of the atoms' spin on one Cu, it has 4 O at 1.90 to 2.07 Å. At a charge of +3, it has 4 O at 1.85 to 2.06 Å. At a charge of −2, with one unpaired electron and 43% of the atoms' spin on one N, it has 2 O at 1.85 Å, and one O atom has moved 1.6 Å off its site. At a charge of −3, it has 2 O at 1.86 Å, and 2 O atoms have moved 1.0 to 1.1 Å off their sites.", "Formation energy, not settled: 2.51 eV with the Fermi level in mid-gap (−1.44 eV at the valence-band top and −0.61 eV at the conduction-band bottom), with a chemical potential, counted from the element at 0 K, of −1.38 eV for Cu, in equilibrium with N₂ gas at 1000 K and 1 bar, solid Bi₂O₃ from the Materials Project and solid Bi₂CuO₄ from the Materials Project. By these energies the crystal can't form from N₂ and O₂ at 1000 K and 1 bar (−1.03 eV for N and −1.10 eV for O), so the growth that needs the least of those gases is taken, whether or not it is the best. Where the energy is below zero, the defect would form until it had moved the Fermi level.", "At a charge of +2 the defect can capture an electron from the conduction-band bottom, which frees 2.37 eV. Its luminescence isn't settled, since its levels aren't, so these numbers are only for information. The atoms then move, by 7.5 amu^½ Å in mass-weighted distance, and give 0.82 eV to phonons, so the emission peaks at 1.54 eV. Of that relaxation, 0.15 eV is the correction for the cell's size, mostly for the ions' polarisation beyond it. The motion and its forces are only those within the cell. By the forces that set off that motion, the phonons' mean energy is 45 meV, and so the Huang–Rhys factor is 18. That makes the band 0.45 eV wide at half its height in the cold, and 0.54 eV at 300 K. The two states' parabolas cross 0.72 eV up, which is the classical barrier to capture without light. Any error in HSE06's gap passes into these energies.", "At a charge of −3 at least one starting structure didn't settle, or rearranged the whole cell, and is left out. Where Cu has a partly filled d or f shell, its levels are less sure, since r²SCAN misplaces such a shell.", "The remaining notes are on the crystal's structure and ground state.", "Without spin–orbit coupling, a wide gap in r²SCAN of an oxide of Bi is typically within about 10% of the measured edge of absorption."], "on_the_method": {"known_error": "This sort of defect wasn't checked systematically, but donors' levels deeper than 0.1 eV were 0.4 eV from measured ones on average, and anion vacancies' 0.6 eV; formation energies were 0.5 eV off for Schottky and Frenkel pairs, nearly all in halides, and a like calculation of neutral oxygen vacancies was 0.8 eV off."}}, "run_times": {"this_property": ["Our DFT code, r²SCAN single point, 2 runs (64 atoms): 11 s (12 k-points) and 36 s (40 k-points) on 16 vCPUs (AMD EPYC).", "Our DFT code, HSE06 single point with band energies (64 atoms, 6 k-points, bands at 1 k-point): 5.1 min on 32 vCPUs (AMD EPYC).", "Our DFT code, r²SCAN single point with band energies (64 atoms, 20 k-points, bands at 4 k-points): 26 s on 16 vCPUs (AMD EPYC).", "Our DFT code, r²SCAN DFPT Γ-point phonons, permittivity and Born charges with their ground state (64 atoms, 12 k-points, further k-points of its own for the field's response): 8.8 min on 16 vCPUs (AMD EPYC).", "Our DFT code, r²SCAN DFPT Γ-point phonons with their ground state (64 atoms, 40 k-points): 58 min on 16 vCPUs (AMD EPYC).", "pydefect, finite-size charge corrections, 27 runs: 2 to 5 s each on 4 vCPUs, summing to 81 s.", "Its runs, timed or not, include those on the perfect crystal, and any on an element, but not those behind its hull of competing phases."]}}